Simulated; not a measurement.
{"material": "amorphous Ti₅₂La₄₈ oxide", "nominal_atomic_percent": {"La": 17.39, "O": 63.77, "Ti": 18.84}, "how_its_cells_were_made": "The learned potential PET-MAD-S 1.6 cooled 6 melts of about 101 atoms (starting temperature 3500 to 4200 K) at 77 to 93 K/ps, with its pressure corrected to DFT's, to 45% of their starting temperature, and then to 300 K in a few ps. VASP, in r²SCAN+rVV10 without spin, then relaxed each glass's atoms and volume at 0 K. Springs kept the hot anions from pairing. So fast a quench leaves more disorder than a real glass has, and the composition may really crystallise or unmix.", "cell": "Number 4 of 6. One cell's values scatter about the glass's.", "atoms_in_the_cell": {"La": 18, "O": 65, "Ti": 19}, "structure": {"method": "A learned potential's quench, last relaxed in r²SCAN+rVV10 by our DFT code.", "cubic_cell_side_angstrom": 11.18, "positions_angstrom": {"La": [[1.65, 7.88, 4.53], [1.41, 7.18, 0.84], [2.13, 0.86, 8.57], [10.25, 10.6, 10.12], [4.35, 8.42, 9.73], [5.11, 9.71, 2.28], [9.71, 6.97, 6.61], [6.22, 1.3, 4.6], [2.46, 0.91, 4.03], [3.02, 4.67, 9.45], [4.41, 2.22, 1.33], [4.21, 5.04, 4.18], [9.72, 3.0, 8.27], [5.04, 9.5, 6.15], [10.2, 2.89, 4.13], [10.52, 10.03, 2.92], [8.97, 4.43, 0.67], [6.95, 5.87, 8.7]], "O": [[9.43, 6.11, 8.81], [10.91, 1.0, 8.37], [8.06, 10.83, 9.22], [2.58, 10.05, 9.79], [8.95, 2.46, 2.1], [0.91, 7.5, 6.75], [3.19, 8.83, 7.44], [7.59, 7.95, 6.79], [8.29, 4.75, 6.92], [1.65, 9.88, 3.71], [4.39, 2.47, 3.73], [2.54, 2.62, 10.39], [5.1, 1.36, 10.3], [0.5, 3.97, 7.32], [9.1, 8.55, 11.07], [5.69, 3.52, 6.09], [0.46, 8.24, 9.74], [2.48, 6.89, 8.82], [4.52, 10.74, 4.28], [1.68, 3.61, 4.48], [9.99, 9.9, 5.59], [5.29, 3.96, 9.04], [10.86, 4.72, 2.48], [0.68, 9.54, 0.93], [9.49, 8.81, 8.4], [2.97, 5.09, 6.47], [9.69, 1.72, 6.2], [6.26, 0.8, 2.19], [7.58, 1.5, 10.99], [10.21, 5.5, 4.86], [3.26, 0.15, 1.62], [5.61, 10.15, 8.5], [1.62, 4.7, 0.6], [1.51, 2.48, 2.04], [2.2, 6.02, 3.03], [1.48, 1.49, 6.28], [5.45, 6.61, 2.5], [4.95, 6.75, 7.82], [8.19, 10.88, 3.75], [10.67, 3.09, 10.63], [6.66, 1.86, 8.38], [10.49, 6.28, 0.15], [8.32, 5.89, 2.54], [7.19, 8.44, 1.93], [6.08, 9.81, 11.14], [0.86, 10.19, 7.41], [3.21, 2.89, 7.73], [11.16, 0.77, 4.31], [6.54, 5.84, 4.7], [7.29, 10.47, 6.37], [7.99, 3.91, 9.71], [4.7, 0.96, 6.65], [9.33, 11.0, 1.13], [7.02, 6.4, 0.07], [6.45, 8.7, 4.35], [4.27, 6.18, 10.87], [11.16, 7.62, 2.79], [8.88, 7.81, 4.2], [7.85, 3.13, 4.47], [3.8, 7.37, 5.29], [6.17, 3.84, 0.53], [4.02, 4.48, 1.87], [3.3, 8.76, 0.8], [1.02, 0.68, 10.97], [6.97, 8.13, 9.37]], "Ti": [[5.31, 5.5, 0.99], [5.09, 2.47, 7.51], [10.89, 0.39, 6.24], [9.93, 6.33, 3.3], [6.51, 2.87, 10.02], [3.36, 6.8, 7.05], [10.05, 7.35, 9.95], [7.08, 7.21, 3.4], [7.36, 8.23, 0.12], [6.33, 0.03, 9.79], [8.18, 9.62, 5.02], [1.03, 2.49, 0.2], [8.03, 1.02, 1.51], [1.52, 4.4, 2.39], [1.86, 3.44, 6.35], [7.76, 9.28, 8.07], [2.23, 10.33, 0.46], [7.23, 4.38, 5.54], [1.42, 8.64, 8.1]]}}, "density": {"method": "The volume that VASP's r²SCAN+rVV10 gave after the learned potential's quench.", "known_error": "It was 4% from the measured density (root mean square) in 45 oxide glasses and dense films.", "g_per_cm3": 5.29}, "thermal_conductivity": {"method": "Calculated by the harmonic theory of Allen and Feldman, in r²SCAN+rVV10 without spin, by our plane-wave PAW DFT code. That relaxed the cell's atoms again at its volume, to 0.003 eV/Å, and found its force constants by perturbation theory, at 500 eV and Γ. They were interpolated to 4×4×4 wavevectors, with the long-ranged forces of the Born charges. A mode's diffusivity sums its couplings to the others by the heat flux, and we gave that sum's delta function a Gaussian's standard deviation of 1 meV, which is four spacings of the lower half of the modes. The modes have Bose–Einstein statistics, and the structure is frozen at every temperature. Anharmonicity, the long free paths of sound waves, any electrons' heat and a film's interfaces are left out.", "known_error": "It usually reads low, and it failed its check on films. For about 55 bulk oxide glasses at room temperature, it gave a median 0.8 of the measured value, and 0.65 to 1.1 for eight in ten. About a quarter of those were measured as diffusivities, which we multiplied by our own heat capacities. For 19 oxide and nitride films the median was 0.8 too, but that range was 0.5 to 1.6, and it predicted the changes between one laboratory's films no better than assuming none. In–Zn and In–Ga–Zn oxides read 0.45 to 0.75, and no oxide of Hf or Zr could be checked. Other temperatures are nearly unchecked, and the cold values can be much lower still, as Si₃N₄'s was at 100 K.", "at_300_k_w_per_m_k": 0.862, "along_x_y_and_z_at_300_k_w_per_m_k": [0.774, 0.876, 0.937], "by_temperature_w_per_m_k": {"100 K": 0.445, "150 K": 0.607, "200 K": 0.723, "250 K": 0.805, "300 K": 0.862, "400 K": 0.934, "500 K": 0.974, "600 K": 0.998}}, "dielectric_response": {"method": "Perturbation theory in r²SCAN+rVV10 by our DFT code, on a shifted 2×2×2 mesh, with the ions' part from the harmonic modes at Γ. One soft mode can dominate that part in a cell.", "known_error": "These weren't themselves checked against measurements. In 356 oxide cells both constants were a median 2% above those of a method in VASP, whose static constant erred by about 25% against measured oxides. That one was 1.6 to 1.8 times too high for five of nine films with much La or Zr, and only 0.4 to 0.6 of the four highest measured constants, those of Nb₂O₅, SrTa₂O₆, LaLuO₃ and a bismuth borate.", "electronic_dielectric_constant": 4.65, "static_dielectric_constant": 30.8, "mean_born_charges_e": {"La": 4.31, "O": -2.54, "Ti": 4.62}}, "run_times": ["r²SCAN+rVV10 relaxation, perturbation theory with a field and Allen–Feldman sums in our DFT code (102 atoms): 657 s on 16 vCPUs (AMD EPYC)."]}